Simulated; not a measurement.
{"subject": "Diffusion of one W adatom on Ru(0001)", "series": ["Adatoms on Ru(0001), in which the adatom changes", "W adatoms on metals' close-packed faces, in which the substrate's metal changes"], "substrate": "The cell has Ru₆₄ and one adatom, in 10.79 × 10.79 Å at 60°, and is 21.9 Å high. It was cut from the hcp crystal (a = 2.697 Å in r²SCAN+rVV10, and r²SCAN+rVV10's c/a of 1.577), with close-packed rows along x, and its lowest 32 atoms are held. The clean slab was relaxed in each semilocal method, also from one random shake, which found nothing lower by over 0.02 eV. No other reconstruction was tried, whatever the real face does.", "method": {"r²SCAN+rVV10": "Plane-wave PAW in the DFT code, with a cutoff of 450 eV (the middle of a smooth one), 3 × 3 k-points centred on Γ, Gaussian smearing of 0.15 eV extrapolated to zero, and a dipole correction. Sites and saddles were run without spin, unless a test of each found a lower magnetic state. Each site and saddle is converged to 0.03 eV/Å on DFT's own forces, and each saddle's DFT curvature along its path is negative or nearly zero, unless a doubt says otherwise. Forces had an SCF tolerance of 1e-6 eV an atom, which is looser than the default. Each energy had the default, and the program's search for lower electronic states.", "PBEsol": "Converged in the same way at its own lattice constant (-0.2%), with a cutoff of 420 eV. Its points began at r²SCAN+rVV10's, and it had no search of its own for other sites or paths.", "RPBE": "Converged in the same way at its own lattice constant (+1.4%), with a cutoff of 420 eV. Its points began at r²SCAN+rVV10's, and it had no search of its own for other sites or paths.", "search": "The learned potential PET-MAD-S v1.6.0 and then PET-OMAD-S v1.0.0, corrected to this case's 11 r²SCAN+rVV10 points, proposed the structures. From 6 unlike places it found 2 sites and traced 2 paths between sites, and 1 exchange with one surface atom, of which DFT followed the lowest if it came within about 0.6 eV of the hops. Every energy here is DFT's, but which sites a saddle joins, and the stability of each point in other directions, rest on that corrected potential. An exchange that DFT didn't follow can still end far below the adatom's lowest site.", "left_out": "The energies have no zero-point or thermal part, and no spin–orbit coupling. The cell is neutral, and the surface has no defects but those named."}, "known_errors": ["Against 87 measured barriers on flat faces, mostly of metals, r²SCAN+rVV10's median error is 26% (0.08 eV), more often too high than too low, which misses our mark of 20%. Between cases that share an adatom or a substrate and differ by over 0.1 eV, it has the right order in 169 of 186 pairs, with a mean error of 47% of the mean difference. The measurements have errors too, and those of different laboratories sometimes differ severalfold. On the 67 that all three have, the median errors are 25% in r²SCAN+rVV10, 26% in PBEsol and 19% in RPBE.", "Against 26 measured adsorption energies of metal atoms, nearly all on metals, r²SCAN+rVV10's median error is 26% (0.53 eV; always guessing the measured median gives 15%), and it binds too strongly in 21. That misses our mark of 10%.", "A harder search from other starts, begun on another potential, was made for 24 random cases of this sort. It changed none of 31 barriers by over 0.03 eV, and 2 more had a value in only one of the searches. Rearranged structures are only met by chance, and it met one over 0.1 eV below the usual search's lowest in 1 of those cases. In one its lowest site was 1.6 eV (20%) higher.", "In 15 random cases on flat metals, two more layers with a finer k-mesh and more vacuum changed barriers by a mean of 0.01 eV (2% of their mean size) and at most 0.03 eV, and adsorption energies by a mean of 0.04 eV (1% or less of their mean size) and at most 0.14 eV. In 1 case the larger cell gave no barrier. In one more the two cells' lowest sites were unlike structures, 2.8 eV apart.", "In 11 random cases on flat metals, a wider cell changed barriers by a mean of 0.01 eV (3% of their mean size) and at most 0.07 eV, and adsorption energies by a mean of 0.04 eV (1% of their mean size) and at most 0.11 eV. In one more the two cells' lowest sites were unlike structures, 1.1 eV apart."], "meanings": "An adsorption energy is from the clean slab and the free atom, and is negative where the atom binds. A barrier for hopping is the highest saddle on the lowest route that was found from the adatom's lowest site to a copy of it, less that site's energy. A structure counts as rearranged, and not as a site, if an atom of the slab has left its place, or if the adatom lies over 2 Å below where it would touch the slab from above (by covalent radii).", "energies_eV": {"barrier for hopping, in the easiest direction": {"r²SCAN+rVV10": 0.652, "PBEsol": 0.64, "RPBE": 0.61}, "adsorption energy": {"r²SCAN+rVV10": -6.839, "PBEsol": -7.658, "RPBE": -6.315}}, "agreement_between_methods": ["The barrier for hopping spans 0.042 eV among these 3 methods, or 7% of their mean size.", "The adsorption energy spans 1.343 eV among these 3 methods, or 19% of their mean size.", "They agree on the sign of each energy that more than one of them gives."], "rates_per_second": {"about": "At 25, 100, 250 and 400 °C, for crossing one copy of that saddle from the site that its barrier counts from, by transition-state theory with no tunnelling or recrossing. Every method takes r²SCAN+rVV10's prefactors, which treat the adatom alone, on a held slab, as a quantum harmonic oscillator. The prefactors haven't been checked against measurements, and an error of 0.1 eV in a barrier changes a rate 49-fold at 25 °C and 5.6-fold at 400 °C.", "hopping, in the easiest direction": {"prefactor": "2.4e12, 2.4e12, 2.4e12, 2.4e12 (from vibrations of 2.9, 2.9 and 5.9 THz at the site, and 3.7 and 5.7 THz across the saddle)", "r²SCAN+rVV10": "2.3e1, 3.7e3, 1.3e6, 3.1e7", "PBEsol": "3.6e1, 5.4e3, 1.6e6, 3.9e7", "RPBE": "1.2e2, 1.4e4, 3.2e6, 6.5e7", "fastest_over_slowest": "5.1, 3.7, 2.5, 2.1"}}, "routes_in_r²SCAN+rVV10": {"barrier for hopping, in the easiest direction": "Routes of this height span the whole plane. On the corrected potential one of them has 2 moves, of 1.6 and 1.6 Å, and advances by (-2.7, 0.0) Å."}, "sites_and_saddles_in_r²SCAN+rVV10": {"lowest site": {"place": "an hcp hollow (above an atom of the second layer)", "nearest_neighbours_A": "3 Ru at 2.33", "height_over_the_clean_slab's_outermost_atom_A": 1.72, "most_displaced_atom_of_the_slab": "Ru, by 0.15 Å", "adatom's_Bader_charge_e": 0.51, "adatom's_Hirshfeld_moment_muB": 0.0, "change_in_the_work_function_eV": -0.66, "atoms_around_the_adatom_A": "W 0.00 0.00 0.00; Ru 0.00 1.67 -1.63; Ru 1.45 -0.84 -1.63; Ru -1.45 -0.84 -1.63; Ru 2.71 1.56 -1.71; Ru -2.71 1.56 -1.71; Ru 0.00 -3.13 -1.71; Ru 0.00 0.00 -3.81"}, "saddle of the hop": {"energy_over_the_lowest_site_eV": 0.652, "place": "0.2 Å from a bridge", "nearest_neighbours_A": "2 Ru at 2.26, 1 Ru at 2.64", "height_over_the_clean_slab's_outermost_atom_A": 1.71, "most_displaced_atom_of_the_slab": "Ru, by 0.19 Å", "adatom's_Bader_charge_e": 0.47, "adatom's_Hirshfeld_moment_muB": 0.0, "change_in_the_work_function_eV": -0.63, "adatom's_rough_share_of_the_motion_along_the_path": 0.91, "atoms_around_the_adatom_A": "W 0.00 0.00 0.00; Ru -0.92 1.23 -1.66; Ru 0.61 -1.41 -1.66; Ru 1.84 1.06 -1.57; Ru -2.19 -1.27 -1.64; Ru 0.51 3.43 -1.70; Ru 3.23 -1.27 -1.70; Ru -0.84 -0.49 -3.78; Ru -3.57 1.07 -1.71; Ru -0.85 -3.63 -1.71"}, "other site 1": {"energy_over_the_lowest_site_eV": 0.5, "place": "an fcc hollow (above no atom of the second layer)", "nearest_neighbours_A": "3 Ru at 2.33", "height_over_the_clean_slab's_outermost_atom_A": 1.75, "most_displaced_atom_of_the_slab": "Ru, by 0.15 Å", "adatom's_Bader_charge_e": 0.52, "adatom's_Hirshfeld_moment_muB": 0.0, "change_in_the_work_function_eV": -0.63, "atoms_around_the_adatom_A": "W 0.00 0.00 0.00; Ru -1.43 0.83 -1.64; Ru 0.00 -1.66 -1.64; Ru 1.44 0.83 -1.64; Ru 0.00 3.13 -1.73; Ru -2.71 -1.57 -1.73; Ru 2.71 -1.57 -1.73; Ru -1.34 -0.78 -3.83; Ru 0.00 1.55 -3.83; Ru 1.34 -0.78 -3.83"}}, "clean_surface": {"work_function_eV": {"r²SCAN+rVV10": 5.15, "PBEsol": 5.18, "RPBE": 4.85}, "top_layer's_d_band_centre_from_the_Fermi_level_eV": {"r²SCAN+rVV10": {"Ru": -1.57}}}, "free_atom": {"moment_muB": {"r²SCAN+rVV10": 6.0, "PBEsol": 6.0, "RPBE": 6.0}, "note": "Each is that method's lowest state, while the real atom has 4 unpaired electrons (by ASE's table)."}, "run_times": ["r²SCAN+rVV10 relaxation of a bulk metal in the DFT code (2 atoms): 12 s on 8 vCPUs (AMD EPYC).", "r²SCAN+rVV10 relaxation of a clean slab (64 atoms): 898 s on 16 vCPUs (AMD EPYC).", "search for sites and paths on the learned potential PET-MAD-S v1.6.0 (65 atoms): 206 s on 8 vCPUs (AMD EPYC).", "r²SCAN+rVV10 single points that steer the search in the DFT code, 2 runs (65 atoms): 158 to 190 s each on 16 vCPUs (AMD EPYC).", "search for sites and paths on the learned potential PET-OMAD-S v1.0.0, corrected to the DFT points so far, 3 runs (65 atoms): 91 to 128 s each on 8 vCPUs (AMD EPYC).", "r²SCAN+rVV10 points that settle a minimum, and its search for lower states, in the DFT code, 2 runs (65 atoms): 616 to 891 s each on 16 vCPUs (AMD EPYC).", "r²SCAN+rVV10 points that settle a saddle, and its search for lower states, in the DFT code (65 atoms): 771 s on 16 vCPUs (AMD EPYC).", "r²SCAN+rVV10 single point of a clean slab, with the search for lower states, in the DFT code (64 atoms): 752 s on 16 vCPUs (AMD EPYC).", "r²SCAN+rVV10 states of a free atom in the DFT code (1 atoms): 31 s on 8 vCPUs (AMD EPYC).", "r²SCAN+rVV10 single points for the adatom's vibrations in the DFT code, 2 runs (65 atoms): 150 to 186 s each on 16 vCPUs (AMD EPYC).", "PBEsol relaxation of a bulk metal in the DFT code (2 atoms): 8 s on 8 vCPUs (AMD EPYC).", "PBEsol relaxation of a clean slab, 2 runs (64 atoms): 13 to 207 s each on 16 vCPUs (AMD EPYC).", "PBEsol single point of a clean slab, with the search for lower states, in the DFT code (64 atoms): 151 s on 16 vCPUs (AMD EPYC).", "PBEsol states of a free atom in the DFT code (1 atoms): 13 s on 8 vCPUs (AMD EPYC).", "PBEsol points that settle a minimum, and its search for lower states, in the DFT code (65 atoms): 166 s on 16 vCPUs (AMD EPYC).", "PBEsol points that settle a saddle, and its search for lower states, in the DFT code (65 atoms): 211 s on 16 vCPUs (AMD EPYC).", "RPBE relaxation of a bulk metal in the DFT code (2 atoms): 8 s on 8 vCPUs (AMD EPYC).", "RPBE relaxation of a clean slab, 2 runs (64 atoms): 14 to 187 s each on 16 vCPUs (AMD EPYC).", "RPBE single point of a clean slab, with the search for lower states, in the DFT code (64 atoms): 196 s on 16 vCPUs (AMD EPYC).", "RPBE states of a free atom in the DFT code (1 atoms): 13 s on 8 vCPUs (AMD EPYC).", "RPBE points that settle a minimum, and its search for lower states, in the DFT code (65 atoms): 188 s on 16 vCPUs (AMD EPYC).", "RPBE points that settle a saddle, and its search for lower states, in the DFT code (65 atoms): 242 s on 16 vCPUs (AMD EPYC)."]}